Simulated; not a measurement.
{"material": "Co₃Sn₂ with Pd on 2 of 12 Co sites", "family": "alloyed compounds of solder joints and wire bonds", "design": {"compound": "Co3Sn2", "pad_additive": "Pd", "pad_percent": 20, "solder_additive": "none", "solder_percent": 40}, "method": "r²SCAN with PAW at 550 eV and 0.25 eV of Methfessel–Paxton smearing, on a k-mesh that stands for a block about 54 Å wide (80 Å for cells of up to eight atoms). The cell and atoms are relaxed within their starting symmetry, from a measured structure or a listed one that a learned potential may have relaxed. Additives sit where the learned potential PET-MAD, by relaxing candidates, finds them lowest. The elements and rivals were relaxed beforehand in the same way. Where a crystal has no moments and its bands overlap by under 0.4 eV, its gap is given too, in r²SCAN and HSE06, without spin–orbit coupling.", "check_against_measurements": {"summary": "For plain compounds the change of volume passed its check against diffraction, where differences between two missed by 1.6 percentage points (root mean square, 106 crystals), or 2.1 for those of Fe and Co (19). So did an additive's effect on it in alloys without Fe or Co, missing by 0.8 in 10 series. The heat was compared with calorimetry on 52 crystals, and on 11 additions, whose effects it missed by 3.7 kJ for each mole of atoms, against a bar of 2.5, and the energy above rivals is unchecked.", "properties": {"change of volume": {"bar": "missed, with an error in an additive's effect of 1.01 percentage points in alloys with Fe or Co, the only ones that missed, against a bar of 1 and 1.7 for predicting no change", "least_change_taken_as_resolved": "2.2 percentage points"}, "heat of reaction": {"bar": "missed, with an error in a change of 11 kJ for each mole of atoms, against a bar of 8 and 27 for predicting no change", "least_change_taken_as_resolved": "11.1 kJ/mol of atoms"}}}, "no_result": "The electrons did not reach self-consistency.", "run_times": ["search of arrangements with the learned potential PET-MAD (20 atoms): 35 s on 16 vCPUs (AMD EPYC).", "a step, with no result: 2,252 s on 16 vCPUs (AMD EPYC)."]}